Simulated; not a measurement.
{"material": "amorphous Sn₆₁Al₂₃Ge₁₆ oxide", "family": "amorphous oxide semiconductors", "design": {"base": "Sn", "second": "Ge", "second_percent": 16, "third": "Al", "third_percent": 23, "fourth": null, "fourth_percent": 0}, "nominal_atomic_percent": {"Al": 7.97, "Ge": 5.55, "O": 65.34, "Sn": 21.14}, "method": "One cell of this glass, which learned potentials quenched from the melt and DFT then relaxed. One cell's values scatter about the glass's. Springs kept the hot anions from pairing. So fast a quench leaves more disorder than a real glass has, and the composition may really crystallise or unmix. VASP then calculated the cells in r²SCAN+rVV10 at one k-point, without spin. A cell counts as relaxed if no force is over 0.15 eV/Å. A learned potential proposes how the ions follow a strain or a field, and directions in which it slides are pinned. That can leave one cell's modulus a fifth too high. The moduli are Voigt's averages, an upper bound. Neighbours are counted within 1.32 times the cation's usual distance to its three nearest anions, and their means are over the cations. The mean bond length averages each kind of bond's median. The formation energy is from the elements' crystals and molecules, whose runs had their own cutoff and k-meshes, with no correction. The electrons' responses are plain r²SCAN's. The spectrum is of independent electrons on a finer mesh, with the empty bands raised by HSE06's shift. Tauc's line is fitted where α is 30,000 to 200,000 per cm, and no gap is given where it ends well below the cells' lowest transitions. The index is at 633 nm, from ε∞ in a finite field, with that spectrum's dispersion.", "check_against_measurements": {"summary": "Against measurements on dense films and bulk glasses of oxides and oxynitrides, this method's mean error, and its root-mean-square error in a change, were: density 1% low and 5% (45 cases); Young's modulus 18% low and 21% (29 cases); index 1% high and 3% (34 cases); dielectric constant κ 3% low and 37% (76 cases); Tauc gap 13% low and 23% (31 cases, and 1 with no value). Over amorphous materials of all sorts, they were 1% high and 2% for 50 bond lengths, and 1% high and 13% for 53 coordination numbers. No formation energy or thermal conductivity was compared.", "properties": {"density": {"bar": "met", "least_change_taken_as_resolved": "12%"}, "Young's modulus": {"bar": "missed, with an error in a change of 21% (23% among films), against a bar of 11% and 64% for predicting no change", "least_change_taken_as_resolved": "26%"}, "refractive index": {"bar": "missed, with an error in a change of 4.1% among films, against a bar of 3.5% and 19% for predicting no change", "least_change_taken_as_resolved": "7%"}, "dielectric constant κ": {"bar": "missed, with an error in a change of 37% (45% among films), against a bar of 15% and 90% for predicting no change", "least_change_taken_as_resolved": "57%"}, "mean bond length": {"bar": "missed, with an error in a change of 2.7% among films, against a bar of 2% and 22% for predicting no change", "least_change_taken_as_resolved": "4%"}, "mean coordination number": {"bar": "missed, with an error in a change of 13% (15% among films), against a bar of 10% and 69% for predicting no change", "least_change_taken_as_resolved": "17%"}}}, "atoms_in_the_cell": {"Al": 8, "Ge": 6, "O": 66, "Sn": 21}, "density_g_per_cm3": 5.731, "youngs_modulus_gpa": 133.895, "mean_coordination": 5.486, "mean_bond_length_angstrom": 1.979, "formation_energy_ev_per_atom": -2.023, "static_dielectric_constant": 14.532, "refractive_index": 1.967, "tauc_gap_ev": 2.8, "bulk_modulus_gpa": 116.148, "shear_modulus_gpa": 51.188, "electronic_dielectric_constant": 3.718, "hse06_gap_between_levels_at_gamma_ev": 2.5, "failures": [], "structure_from_the_learned_potential": {"cubic_cell_side_angstrom": 10.674, "positions_angstrom": {"Al": [[3.17, 7.022, 8.142], [9.99, 0.773, 6.623], [4.31, 4.498, 2.782], [3.522, 3.785, 8.414], [6.52, 5.675, 4.817], [2.438, 1.759, 3.806], [10.137, 10.469, 1.651], [1.413, 8.429, 10.672]], "Ge": [[8.853, 2.512, 9.011], [5.867, 8.674, 8.34], [4.591, 8.101, 1.427], [5.997, 8.694, 5.29], [7.556, 0.591, 4.495], [10.09, 6.071, 1.425]], "O": [[10.658, 5.946, 3.263], [6.755, 7.022, 9.119], [6.849, 9.935, 9.208], [1.797, 8.402, 3.976], [0.637, 9.443, 9.333], [0.899, 10.353, 6.164], [4.097, 5.362, 8.852], [5.371, 6.993, 4.948], [6.703, 8.325, 6.866], [2.785, 0.581, 8.383], [9.23, 7.951, 8.826], [4.459, 7.894, 9.041], [9.503, 5.816, 10.245], [3.116, 8.849, 0.709], [0.485, 1.865, 7.47], [1.031, 5.345, 5.509], [9.767, 0.91, 9.624], [7.061, 2.232, 4.859], [4.239, 2.552, 9.458], [5.91, 2.216, 7.291], [8.606, 1.784, 7.367], [5.96, 4.31, 5.822], [4.069, 3.865, 1.198], [9.52, 9.976, 7.468], [1.348, 2.831, 4.806], [10.473, 6.102, 7.742], [4.163, 8.61, 3.048], [8.635, 9.893, 0.703], [4.901, 10.211, 7.797], [3.379, 0.907, 2.376], [1.026, 10.013, 1.038], [3.919, 3.097, 3.862], [6.214, 8.572, 1.064], [3.282, 3.313, 6.757], [10.177, 7.854, 5.652], [1.736, 1.923, 0.046], [0.963, 4.93, 0.797], [1.873, 7.032, 9.465], [8.401, 6.719, 1.844], [3.263, 6.264, 6.564], [8.102, 5.209, 4.107], [7.426, 1.848, 9.877], [2.182, 8.439, 7.318], [7.371, 8.292, 4.179], [9.264, 0.395, 4.995], [6.866, 4.829, 0.21], [8.018, 4.055, 8.377], [1.749, 4.135, 8.498], [3.448, 1.001, 5.267], [1.587, 2.976, 2.451], [4.14, 8.96, 5.6], [0.313, 7.52, 0.995], [9.688, 3.855, 5.978], [9.421, 4.294, 1.754], [1.187, 0.299, 3.525], [4.396, 6.428, 1.066], [9.705, 9.287, 2.9], [6.866, 2.806, 2.198], [7.982, 5.913, 6.472], [7.372, 0.057, 2.79], [5.84, 5.222, 3.155], [6.232, 10.472, 5.268], [10.216, 3.336, 9.757], [5.399, 0.846, 0.343], [3.084, 5.653, 3.489], [9.596, 1.486, 1.594]], "Sn": [[9.68, 5.843, 5.268], [0.12, 9.47, 4.542], [3.732, 2.036, 0.729], [2.485, 9.754, 2.503], [8.829, 9.791, 9.345], [7.713, 3.435, 6.427], [3.32, 7.223, 4.861], [7.819, 8.605, 2.286], [5.605, 1.078, 8.921], [1.131, 3.592, 6.613], [8.438, 6.107, 8.499], [0.65, 5.427, 9.53], [0.167, 3.002, 1.012], [1.065, 0.817, 9.184], [5.441, 5.906, 10.162], [4.79, 2.579, 5.611], [3.037, 10.251, 6.694], [7.483, 4.7, 2.112], [0.167, 8.312, 7.566], [1.391, 4.581, 3.652], [7.357, 1.271, 1.167]]}}, "structure_relaxed_by_dft": {"cubic_cell_side_angstrom": 10.677, "positions_angstrom": {"Al": [[3.168, 7.024, 8.152], [9.992, 0.764, 6.622], [4.311, 4.518, 2.782], [3.518, 3.787, 8.417], [6.527, 5.685, 4.834], [2.445, 1.763, 3.81], [10.13, 10.464, 1.637], [1.419, 8.438, 10.67]], "Ge": [[8.856, 2.51, 9.009], [5.858, 8.672, 8.344], [4.591, 8.109, 1.415], [5.987, 8.693, 5.281], [7.556, 0.596, 4.491], [10.105, 6.077, 1.43]], "O": [[10.667, 5.945, 3.264], [6.748, 7.015, 9.119], [6.852, 9.941, 9.201], [1.798, 8.393, 3.967], [0.658, 9.452, 9.331], [0.898, 10.357, 6.168], [4.083, 5.364, 8.868], [5.357, 6.988, 4.941], [6.687, 8.32, 6.864], [2.782, 0.614, 8.37], [9.242, 7.948, 8.841], [4.45, 7.895, 9.062], [9.504, 5.811, 10.248], [3.117, 8.86, 0.691], [0.476, 1.863, 7.474], [1.035, 5.347, 5.514], [9.762, 0.906, 9.624], [7.066, 2.241, 4.854], [4.242, 2.557, 9.459], [5.917, 2.207, 7.293], [8.61, 1.778, 7.363], [5.97, 4.315, 5.84], [4.067, 3.882, 1.195], [9.523, 9.969, 7.468], [1.341, 2.825, 4.809], [10.476, 6.102, 7.739], [4.175, 8.641, 3.036], [8.645, 9.87, 0.696], [4.889, 10.21, 7.813], [3.38, 0.919, 2.373], [1.026, 10.021, 1.043], [3.917, 3.11, 3.864], [6.227, 8.555, 1.053], [3.284, 3.311, 6.761], [10.19, 7.859, 5.655], [1.737, 1.923, 0.054], [0.969, 4.925, 0.796], [1.855, 7.037, 9.456], [8.412, 6.723, 1.843], [3.268, 6.258, 6.577], [8.109, 5.212, 4.118], [7.421, 1.854, 9.877], [2.189, 8.442, 7.319], [7.363, 8.275, 4.167], [9.266, 0.395, 4.997], [6.86, 4.825, 0.22], [8.028, 4.059, 8.374], [1.748, 4.13, 8.497], [3.455, 1.01, 5.266], [1.59, 2.974, 2.456], [4.133, 8.968, 5.595], [0.329, 7.526, 0.998], [9.69, 3.865, 5.99], [9.426, 4.288, 1.76], [1.211, 0.296, 3.539], [4.395, 6.425, 1.081], [9.706, 9.295, 2.903], [6.869, 2.811, 2.197], [7.983, 5.937, 6.471], [7.366, 0.055, 2.782], [5.848, 5.213, 3.171], [6.23, 10.474, 5.261], [10.226, 3.328, 9.765], [5.395, 0.841, 0.347], [3.083, 5.661, 3.492], [9.59, 1.477, 1.589]], "Sn": [[9.685, 5.852, 5.275], [0.133, 9.47, 4.538], [3.736, 2.049, 0.732], [2.496, 9.763, 2.497], [8.826, 9.79, 9.341], [7.719, 3.428, 6.426], [3.31, 7.224, 4.876], [7.823, 8.605, 2.284], [5.605, 1.077, 8.924], [1.128, 3.588, 6.614], [8.437, 6.109, 8.503], [0.648, 5.417, 9.533], [0.165, 2.998, 1.024], [1.065, 0.823, 9.191], [5.437, 5.902, 10.172], [4.796, 2.586, 5.613], [3.038, 10.262, 6.695], [7.494, 4.708, 2.122], [0.177, 8.304, 7.575], [1.399, 4.582, 3.656], [7.352, 1.277, 1.165]]}}, "run_times": ["melt and quench on the learned potential PET-MAD-S 1.6 (with VASP's single points, to correct its pressure), 6 runs (98 to 101 atoms): 2,113 to 5,078 s each on 16 vCPUs (AMD EPYC, Intel Xeon).", "r²SCAN+rVV10 relaxation in VASP, 6 runs (98 to 101 atoms): 427 to 757 s each on 16 vCPUs (AMD EPYC, Intel Xeon).", "r²SCAN response to a field in VASP, 4 runs (98 to 101 atoms): 1,243 to 2,356 s each on 16 vCPUs (AMD EPYC).", "r²SCAN+rVV10 force constants in VASP, 4 runs (98 to 101 atoms): 852 to 1,578 s each on 16 vCPUs (AMD EPYC, Intel Xeon).", "r²SCAN+rVV10 elastic constants in VASP, 5 runs (98 to 101 atoms): 1,865 to 3,131 s each on 16 vCPUs (AMD EPYC, Intel Xeon).", "HSE06 levels in VASP, 4 runs (98 to 101 atoms): 223 to 267 s each on 16 vCPUs (AMD EPYC).", "r²SCAN optical spectrum in VASP, 4 runs (98 to 101 atoms): 931 to 2,336 s each on 16 vCPUs (AMD EPYC, Intel Xeon).", "r²SCAN+rVV10 elastic constants in VASP, with no result: 2,192 s on 16 vCPUs (AMD EPYC)."]}